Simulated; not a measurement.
{"series": "Exchange of Me in SbMe3 with a co-reactant, in the gas", "what_changes": "the co-reactant", "about": "These values are gathered from the members' own records, and the series may have further members that aren't given here. A pair of members is compared in the methods that have both. The methods disagree on it if two put it in opposite orders, each by more than any stated margin, and it's otherwise too close to tell if one is within that margin. Signs are counted likewise. A percentage is null where the mean size is within the margin. Agreement between methods doesn't show that they're right.", "quantities": [{"quantity": "the reaction's enthalpy at 298 K, in kJ/mol", "methods_and_checks": ["Single points, in Gaussian bases, on PBE0-D3(BJ) structures, with shared vibrational and spin–orbit terms. CCSD(T) is in a triple-zeta basis, with MP2's correction to quadruple zeta. A member may never have been made. The check that follows covers only the members that are marked as within it. On 30 measured exchange enthalpies (nearly all the mean, per ligand, of replacing all of a centre's halides, methyls or hydrides with HF or water), ωB97M-V is off by a mean of 5 kJ/mol (11%), and passes the marks that were set beforehand."], "members": [{"member": "HF, which leaves F on the centre and gives H–Me", "ωB97M-V": -85.0, "PBE0-D3(BJ)": -76.8, "r²SCAN-D4": -91.9, "ωB97M(2)": -82.7, "CCSD(T)": -73.1}, {"member": "NH3, which leaves NH2 on the centre and gives H–Me", "ωB97M-V": -16.9, "PBE0-D3(BJ)": -13.8, "r²SCAN-D4": -19.4, "ωB97M(2)": -17.5, "CCSD(T)": -15.2}, {"member": "H2O, which leaves OH on the centre and gives H–Me", "ωB97M-V": -44.0, "PBE0-D3(BJ)": -38.6, "r²SCAN-D4": -50.6, "ωB97M(2)": -44.9, "CCSD(T)": -39.5}], "agreement": {"margin": 4.0, "all methods": {"on_each_member's_sign": {"agree": 3, "disagree": 0}, "on_each_pair's_order": {"agree": 3, "disagree": 0}}, "PBE0-D3(BJ) against ωB97M-V": {"on_each_member's_sign": {"agree": 3, "disagree": 0}, "on_each_pair's_order": {"agree": 3, "disagree": 0}, "mean_difference": 5.57, "mean_absolute_difference_as_percent_of_the_mean_size": 11.4, "mean_absolute_difference_in_changes_between_members_as_percent_of_their_mean_size": 7.5}, "r²SCAN-D4 against ωB97M-V": {"on_each_member's_sign": {"agree": 3, "disagree": 0}, "on_each_pair's_order": {"agree": 3, "disagree": 0}, "mean_difference": -5.33, "mean_absolute_difference_as_percent_of_the_mean_size": 11.0, "mean_absolute_difference_in_changes_between_members_as_percent_of_their_mean_size": 6.5}, "ωB97M(2) against ωB97M-V": {"on_each_member's_sign": {"agree": 3, "disagree": 0}, "on_each_pair's_order": {"agree": 3, "disagree": 0}, "mean_difference": 0.267, "mean_absolute_difference_as_percent_of_the_mean_size": 2.6, "mean_absolute_difference_in_changes_between_members_as_percent_of_their_mean_size": 4.7}, "CCSD(T) against ωB97M-V": {"on_each_member's_sign": {"agree": 3, "disagree": 0}, "on_each_pair's_order": {"agree": 3, "disagree": 0}, "mean_difference": 6.03, "mean_absolute_difference_as_percent_of_the_mean_size": 12.4, "mean_absolute_difference_in_changes_between_members_as_percent_of_their_mean_size": 15.0}}}, {"quantity": "the saddle point's enthalpy over the separate reactants at 298 K, in kJ/mol", "methods_and_checks": ["Single points, in Gaussian bases, on PBE0-D3(BJ) structures, with shared vibrational and spin–orbit terms. CCSD(T) is in a triple-zeta basis, with MP2's correction to quadruple zeta. A member may never have been made. The check that follows covers only the members that are marked as within it. A check on 9 measured activation energies (of β-hydride elimination from alkyls of B, Al and Ga, and of the decay of SiH4, Si2H6 and GeH4) missed its marks, as only 5 gave a saddle in PBE0. With ωB97M-V added for such saddles, 9 of the same cases give one, and ωB97M-V is off by a mean of 10 kJ/mol (6.3%), and most on Si2H6, whose saddle lies under its products. Its changes between like molecules are 83% off, and too few are clear for a verdict. Any complex of the two reactants isn't calculated here. Where a Lewis acid meets a base such as NH3 or H2O, the barrier from their complex can be higher by 100 kJ/mol or more."], "members": [{"member": "HF, which leaves F on the centre and gives H–Me", "ωB97M-V": 123.3, "PBE0-D3(BJ)": 118.3, "r²SCAN-D4": 104.0, "ωB97M(2)": 131.6, "CCSD(T)": 140.2}, {"member": "NH3, which leaves NH2 on the centre and gives H–Me", "ωB97M-V": 193.9, "PBE0-D3(BJ)": 180.4, "r²SCAN-D4": 175.4, "ωB97M(2)": 198.9, "CCSD(T)": 199.5}, {"member": "H2O, which leaves OH on the centre and gives H–Me", "ωB97M-V": 175.7, "PBE0-D3(BJ)": 166.7, "r²SCAN-D4": 155.3, "ωB97M(2)": 182.2, "CCSD(T)": 185.6}], "agreement": {"margin": 4.0, "all methods": {"on_each_member's_sign": {"agree": 3, "disagree": 0}, "on_each_pair's_order": {"agree": 3, "disagree": 0}}, "PBE0-D3(BJ) against ωB97M-V": {"on_each_member's_sign": {"agree": 3, "disagree": 0}, "on_each_pair's_order": {"agree": 3, "disagree": 0}, "mean_difference": -9.17, "mean_absolute_difference_as_percent_of_the_mean_size": 5.6, "mean_absolute_difference_in_changes_between_members_as_percent_of_their_mean_size": 12.0}, "r²SCAN-D4 against ωB97M-V": {"on_each_member's_sign": {"agree": 3, "disagree": 0}, "on_each_pair's_order": {"agree": 3, "disagree": 0}, "mean_difference": -19.4, "mean_absolute_difference_as_percent_of_the_mean_size": 11.8, "mean_absolute_difference_in_changes_between_members_as_percent_of_their_mean_size": 2.7}, "ωB97M(2) against ωB97M-V": {"on_each_member's_sign": {"agree": 3, "disagree": 0}, "on_each_pair's_order": {"agree": 3, "disagree": 0}, "mean_difference": 6.6, "mean_absolute_difference_as_percent_of_the_mean_size": 4.0, "mean_absolute_difference_in_changes_between_members_as_percent_of_their_mean_size": 4.7}, "CCSD(T) against ωB97M-V": {"on_each_member's_sign": {"agree": 3, "disagree": 0}, "on_each_pair's_order": {"agree": 3, "disagree": 0}, "mean_difference": 10.8, "mean_absolute_difference_as_percent_of_the_mean_size": 6.6, "mean_absolute_difference_in_changes_between_members_as_percent_of_their_mean_size": 16.0}}}]}